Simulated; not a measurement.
{"formula": "C2H8NNaO6P2", "space_group": "P-1", "property": "one free layer's structure and bands, and the energy to peel it off the crystal", "method": {"name": "r²SCAN+rVV10, with HSE06 for the gap that is marked so", "program": "dft", "known_error": "In our tests its exfoliation energies lay within the wide scatter of measurements for three crystals and 35% under the one measurement for a fourth, the gaps of 11 monolayers were on average a fifth narrower than tunnelling spectra give on a substrate (which itself narrows them), and the ionisation energies of three dichalcogenides were within 0.15 eV of the usual values on a substrate, so that with the narrow gaps their affinities came out 0.4 to 0.6 eV too large, while wide-gap BN's ionisation energy was 1.5 eV too small. Those tests were all without HSE06."}, "notes": ["The layers touch through hydrogen atoms and may be held by hydrogen bonds, which hold none of the crystals in our tests.", "The layer's values leave out spin–orbit coupling.", "The shortest contact between the crystal's layers is O–H.", "The layer was relaxed with about 14 Å of vacuum between its images, keeping its symmetry, and wasn't tested for distortions or unstable vibrations. Its cell is converged to about 0.3% by its stress, with any steps made between relaxations in fixed cells.", "The space group and the ground state are the bulk crystal's, as are the sizes of the errors in the later notes, though their warnings about the method hold for the layer too.", "The remaining notes are on the crystal's structure and ground state.", "The gap in r²SCAN+rVV10 is typically 20 to 30% too narrow, by our tests."], "caution": "Some of these results are doubtful; see the notes after them.", "values": {"exfoliation_energy_meV_per_Å2": 33.8, "exfoliation_energy_meV_per_atom": 36, "exfoliation_energy_without_relaxing_the_layer_meV_per_Å2": 41.5, "layer_band_gap_eV": 5.63, "layer_gap_is_direct": true, "layer_valence_top_at": "Γ", "layer_conduction_bottom_at": "Γ", "layer_band_gap_hse06_eV": 6.21, "layer_ionisation_energy_eV": 6.16, "layer_electron_affinity_eV": 0.53, "layer_magnetic_order": "none", "layer_thickness_between_outermost_nuclei_Å": 8.71, "layer_strain_when_freed_percent": {"least": -2.1, "greatest": 0.7}, "layer_spacing_in_the_crystal_Å": 8.62, "shortest_contact_between_layers_Å": 1.52}, "structure": {"free_layer": {"layer_group_in_its_standard_setting": "p-1", "cell": {"a": 5.443, "b": 7.979, "gamma": 102.91}, "columns": ["element", "x", "y", "height_Å"], "atoms": [["Na", 0.5996, 0.9017, -1.259], ["Na", 0.4004, 0.0983, 1.259], ["C", 0.3611, 0.289, -3.74], ["C", 0.3525, 0.36, -2.324], ["C", 0.6475, 0.64, 2.324], ["C", 0.6389, 0.711, 3.74], ["P", 0.2537, 0.5662, -2.365], ["P", 0.1528, 0.1907, -1.268], ["P", 0.8472, 0.8093, 1.268], ["P", 0.7463, 0.4338, 2.365], ["O", 0.0221, 0.5492, -3.188], ["O", 0.4919, 0.6941, -3.082], ["O", 0.894, 0.1433, -1.864], ["O", 0.3051, 0.0577, -1.099], ["O", 0.2641, 0.6371, -0.964], ["O", 0.8505, 0.7214, -0.165], ["O", 0.1495, 0.2786, 0.165], ["O", 0.7359, 0.3629, 0.964], ["O", 0.6949, 0.9423, 1.099], ["O", 0.106, 0.8567, 1.864], ["O", 0.5081, 0.3059, 3.082], ["O", 0.9779, 0.4508, 3.188], ["N", 0.6132, 0.3912, -1.76], ["N", 0.3868, 0.6088, 1.76], ["H", 0.4971, 0.3778, -4.355], ["H", 0.1753, 0.2688, -4.195], ["H", 0.4812, 0.6928, -4.042], ["H", 0.4192, 0.1666, -3.705], ["H", 0.7441, 0.4777, -2.334], ["H", 0.6823, 0.2789, -1.773], ["H", 0.6255, 0.4318, -0.782], ["H", 0.015, 0.6946, -0.442], ["H", 0.985, 0.3054, 0.442], ["H", 0.3745, 0.5682, 0.782], ["H", 0.3177, 0.7211, 1.773], ["H", 0.2559, 0.5223, 2.334], ["H", 0.5808, 0.8334, 3.705], ["H", 0.5188, 0.3072, 4.042], ["H", 0.8247, 0.7312, 4.195], ["H", 0.5029, 0.6222, 4.355]], "relaxed_in": "r²SCAN+rVV10"}, "bulk_crystal": {"cell": {"a": 5.502, "b": 7.965, "c": 8.99, "alpha": 98.56, "beta": 101.96, "gamma": 101.45}, "sites": [["Na", "2i", 0.0506, 0.3711, 0.3499], ["C", "2i", 0.2536, 0.1966, 0.7687], ["C", "2i", 0.3002, 0.2928, 0.9362], ["P", "2i", 0.3483, 0.9878, 0.7675], ["P", "2i", 0.4044, 0.3437, 0.6532], ["O", "2i", 0.1703, 0.8855, 0.8591], ["O", "2i", 0.2413, 0.4721, 0.6332], ["O", "2i", 0.2728, 0.8823, 0.6045], ["O", "2i", 0.3138, 0.5941, 0.2754], ["O", "2i", 0.3485, 0.2223, 0.4852], ["O", "2i", 0.3742, 0.9749, 0.1481], ["N", "2i", 0.028, 0.844, 0.3009], ["H", "2i", 0.0824, 0.8962, 0.4183], ["H", "2i", 0.0983, 0.7314, 0.289], ["H", "2i", 0.1316, 0.9254, 0.2441], ["H", "2i", 0.23, 0.4118, 0.9389], ["H", "2i", 0.2014, 0.2111, 1.0031], ["H", "2i", 0.2473, 0.9162, 0.9757], ["H", "2i", 0.4998, 0.188, 0.4549], ["H", "2i", 0.5033, 0.328, 0.9927]], "relaxed_in": "r²SCAN+rVV10", "starting_structure": "a measured one from the Crystallography Open Database"}}, "ground_state": {"method": "r²SCAN+rVV10", "program": "dft", "energy_above_hull_meV_per_atom": 82, "magnetic_order": "none"}, "notes_on_the_results": {"notes": ["Where the edges lie is less sure than the gap, since other valleys may come close.", "In HSE06, by the DFT code, at the same positions and without spin–orbit coupling, the layer's gap is 6.21 eV, direct or nearly so. The crystal's gap in HSE06 is 7.23 eV.", "The lowest empty level lies so near the vacuum's that it may be a diffuse state, which spreads out from the layer's faces. Its depth, and so the gap and the affinity, can depend much on the functional."]}, "run_times": {"this_property": ["r²SCAN+rVV10 single point, 22 runs (40 atoms): from 9 s to 15 s (both of those: 48 k-points) on 16 vCPUs (AMD EPYC), summing to 4.1 min.", "r²SCAN+rVV10 relaxation in a fixed cell, 10 runs (40 atoms): from 17 s to 25 s (both of those: 12 k-points, cell with vacuum, 9 steps) on 16 vCPUs (AMD EPYC), summing to 3.5 min.", "r²SCAN+rVV10 single point with band energies, 2 runs (40 atoms, 15 k-points, cell with vacuum): 14 s (bands at 14 k-points) and 34 s (bands at 56 k-points) on 16 vCPUs (AMD EPYC).", "HSE06 single point with band energies (40 atoms, 6 k-points, bands at 1 k-point, cell with vacuum): 25 s on 32 vCPUs (AMD EPYC).", "HSE06 single point with band energies (40 atoms, 16 k-points, bands at 1 k-point): 21 s on 16 vCPUs (AMD EPYC).", "Together these used 2.6 vCPU-hours."]}}